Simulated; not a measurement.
{"formula": "ZnGaON", "space_group": "Pca2_1", "property": "relaxed structure and formation energy", "method": {"name": "r²SCAN", "program": "dft", "known_error": "On compounds other than oxides and halides in our tests, it missed measured formation enthalpies by 0.06 eV per atom and volumes by 1.6% on average. Its competing phases and elements may have used one too. Put on one zero, their energies agreed within 0.13 meV per atom in nine of ten, but about one magnetic run in fifty ended in another state."}, "notes": ["A learned potential took the relaxation's first steps, and DFT finished it. No distortion of lower symmetry was looked for, except any that an order of spins or orbitals brings, so the crystal may be unstable against one.", "The hull is built from a list of measured and predicted phases of these elements, in the same method. Most of those were relaxed by a learned potential and then loosely by DFT, which in a few left the potential's cell as it was.", "The formation energy is relative to hcp Zn, α-Ga, O₂ molecules and N₂ molecules.", "The gap of an oxide of Zn, Cd, In or tetravalent Sn in r²SCAN is often half the real one."], "values": {"formation_energy_eV_per_atom": -1.144, "energy_above_hull_meV_per_atom": 10, "cohesive_energy_eV_per_atom": 4.13, "band_gap_eV": 1.72, "gap_is_direct": true, "least_direct_gap_eV": 1.72, "density_g_per_cm3": 5.91, "volume_Å3_per_atom": 11.6, "magnetic_order": "none", "dimensions_of_bonding": 3, "is_polar": true, "nearest_neighbours_Å": {"Ga–N": 1.92, "Ga–O": 1.93, "Zn–N": 1.97}, "neighbours": {"Zn": "1 N at 1.97 Å and 3 O (1 at 1.99, 1 at 2.01 and 1 at 2.03 Å) [ZnNO₃ tetrahedron, angles 106 to 113°]", "Ga": "3 N (2 at 1.92 and 1 at 1.93 Å) and 1 O at 1.93 Å [GaN₃O tetrahedron]", "O": "1 Ga at 1.93 Å and 3 Zn (1 at 1.99, 1 at 2.01 and 1 at 2.03 Å)", "N": "3 Ga (2 at 1.92 and 1 at 1.93 Å) and 1 Zn at 1.97 Å"}, "shortest_distances_of_other_pairs_Å": {"Zn–Ga": 3.1, "Ga–Ga": 3.16, "Zn–Zn": 3.22}, "lowest_mixture_of_other_formulas": [{"formula": "GaN", "space_group": "P6_3mc", "share_of_atoms": 0.5, "formation_energy_eV_per_atom": -0.653, "structure_is_from": "the Materials Project"}, {"formula": "ZnO", "space_group": "P6_3mc", "share_of_atoms": 0.5, "formation_energy_eV_per_atom": -1.636, "structure_is_from": "the Materials Project"}], "energy_above_that_mixture_meV_per_atom": 1}, "structure": {"cell": {"a": 5.561, "b": 6.41, "c": 5.206}, "sites": [["Zn", "4a", 0.0792, 0.1336, 0], ["Ga", "4a", 0.0876, 0.6168, 0.0008], ["O", "4a", 0.0735, 0.1325, 0.3904], ["N", "4a", 0.0905, 0.6184, 0.3694]], "relaxed_in": "r²SCAN", "before_relaxation": {"source": "a calculated one from the Open Quantum Materials Database", "space_group": "Pca2_1", "cell": {"a": 5.562, "b": 6.454, "c": 5.21}, "sites": [["Zn", "4a", 0.0792, 0.1343, 0], ["Ga", "4a", 0.0883, 0.616, 0.0013], ["O", "4a", 0.072, 0.1327, 0.3912], ["N", "4a", 0.0897, 0.6179, 0.3697]]}}, "notes_on_the_results": {"notes": ["Through its 3 O and 1 N, Zn shares corners with 6 Zn (Zn–O–Zn 106 to 109°) and 6 Ga. Through its 1 O and 3 N, Ga shares corners with 6 Zn and 6 Ga (Ga–N–Ga 110 to 111°).", "The crystal lies 10 meV per atom above another structure of this formula, one from our own calculations in space group P3m1. That structure has a formation energy of −1.154 eV per atom and 11.6 Å³ per atom, and is listed with 4 atoms in its primitive cell. On its own mesh of k-points, that structure's gap is 1.7 eV in r²SCAN.", "No moments survive from a start with parallel spins.", "The band gap is direct, at Γ."]}, "run_times": {"relaxation_and_ground_state": ["The learned potential PET-MAD, first guess at the structure, which DFT may not use (16 atoms): 11 s on 4 vCPUs (AMD EPYC).", "r²SCAN single point, 2 runs (16 atoms): 18 s (200 k-points) and 22 s (48 k-points, spin-polarised) on 4 vCPUs (AMD EPYC).", "r²SCAN relaxation (16 atoms, 48 k-points, 4 steps): 13 s on 4 vCPUs (AMD EPYC).", "r²SCAN single point with band energies (16 atoms, 48 k-points, bands at 93 k-points): 11 s on 16 vCPUs (AMD EPYC).", "r²SCAN single point with band energies (16 atoms, 48 k-points, bands at 4 k-points): 10 s on 4 vCPUs (AMD EPYC).", "Together these used 7.9 vCPU-minutes."]}}